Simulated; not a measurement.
{"formula": "Cu2OCl2", "space_group": "Fddd", "property": "effective masses", "method": {"name": "r²SCAN without spin–orbit coupling or phonons, as the bare bands' conductivity masses, averaged over each edge's carriers at 300 K", "program": "The DFT code and BoltzTraP2 26.3.1", "known_error": "We have no test on magnets or on bands as narrow as its electrons' and holes', whose masses depend strongly on the functional, and whose real carriers often hop as small polarons."}, "notes": ["A carrier's mass is the harmonic mean over directions.", "The distance to the next band is the least at one k-point, among the states within 0.1 eV of the edge.", "The moments are held in their order, which a real crystal may have lost at 300 K. Another order, even of nearly the same energy, can halve or double a heavy mass.", "The remaining notes are on the crystal's structure and ground state.", "r²SCAN can choose the wrong magnetic order, or give one to a crystal that really has none."], "caution": "Some of these results are doubtful; see the notes after them.", "values": {"electron_mass_mₑ": 12, "electron_masses_by_direction_mₑ": {"along a": 8.4, "along b": 10, "along c": 28}, "electron_density_of_states_mass_mₑ": 13, "effective_density_of_conduction_states_at_300_K_per_cm3": 1.2e+21, "distance_to_the_next_conduction_band_of_its_spin_eV": 0.0, "hole_mass_mₑ": 5.3, "hole_masses_by_direction_mₑ": {"along c": 3.7, "along b": 4.8, "along a": 11}, "hole_density_of_states_mass_mₑ": 6.5, "effective_density_of_valence_states_at_300_K_per_cm3": 4.1e+20, "distance_to_the_next_valence_band_of_its_spin_eV": 0.0}, "structure": {"origin_choice": 2, "cell": {"a": 7.67, "b": 9.472, "c": 9.712}, "sites": [["Cu", "16c", 0, 0, 0], ["O", "8a", 0.125, 0.125, 0.125], ["Cl", "16g", 0.125, 0.125, 0.4223]], "relaxed_in": "r²SCAN", "starting_structure": "a measured one from the Crystallography Open Database"}, "ground_state": {"method": "r²SCAN", "program": "dft", "energy_above_hull_meV_per_atom": 5, "magnetic_order": "antiferromagnetic"}, "notes_on_the_results": {"notes": ["The gap of these bands, 1.08 eV, is well under HSE06's, 3.14, but HSE06 can overstate the gaps of such compounds, so either may be the nearer.", "The magnetic cell is twice as large as the crystal's primitive cell. That folds the bands, so the next band can be the same one, brought from another wavevector.", "The remaining notes are on the crystal's structure and ground state.", "Without a U, the gap in r²SCAN of a compound with moments on an open d shell can be several times too narrow."]}, "run_times": {"this_property": ["r²SCAN single point with band energies, 5 runs (20 atoms, 108 k-points, spin-polarised): from 23 s (bands at 34 k-points) to 2.3 min (bands at 320 k-points) on 16 vCPUs (AMD EPYC), summing to 7.5 min.", "BoltzTraP2, band interpolation and Boltzmann transport (20 atoms, 16 bands, 293 irreducible k-points): 8 s on 4 vCPUs (AMD EPYC).", "Together these used 2.0 vCPU-hours."]}}